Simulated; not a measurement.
{"material": "amorphous Hf₀.₆Tb₀.₄O₁.₈ on monolayer WSe₂", "family": "amorphous insulators on monolayer channels", "design": {"channel": "WSe2", "host": "Hf", "guest": "Tb", "share": 0.4, "nitrogen": 0}, "what": "one cell of amorphous Hf₀.₆Tb₀.₄O₁.₈", "formula": "Hf21Tb14O63", "method": "Quenched from the melt with the learned potential PET-MAD, which also gave the vibrations, and relaxed with its cell in r²SCAN (our DFT code). The gap with vibrations is from one snapshot, so its difference from the gap at rest is noisy. A gap is at Γ. It passes over one filled level for every 20 anions, and up to as many empty ones that are spread over fewer than ten atoms. The optical permittivity is from r²SCAN in VASP.", "check_against_measurements": {"summary": "This method failed its check, against 20 barriers for holes by photoemission on MoS₂ and WS₂ of one or more layers. A change of insulator was 1.31 eV off (root mean square), where 0.5 was allowed and predicting no change gives 1.28. The values were 1.0 eV off, and the worst, one each of TiO₂ and ZnO, 2.5 eV. Three changes of channel on silica were 0.95 eV off, against 0.57. Six conduction edges by internal photoemission were from 0.4 eV too low to 1.4 eV too high. These figures are from before hydrogen was tethered to the anions in the melt. The channel's gap, which the barrier for electrons subtracts, is unchecked, as are the density, the permittivity and the bonds.", "properties": {}}, "known_limit": "Where our DFT code holds a lanthanide's 4f shell in the core, it uses pslibrary's PAW files with an added f projector. That projector was set by agreement with VASP, so a repeat in VASP isn't wholly independent.", "caveats": ["The learned potential treated Tb as Y. DFT has Tb with its 4f shell in the core, so the edges leave out any 4f levels.", "By our own rule, a cell is partly crystallised if its cations' strongest Bragg peak is over half a perfect crystal's. Glassy ones have 0.15 to 0.4 of it, and some lie between.", "The hybrid's gaps of these glasses can miss those of real films by about 2 eV either way. Silica's is 9.9 eV against a measured 8.9 (Afanas'ev and Stesmans, 2000)."], "quench_ps": 13.8, "partly_crystallised": true, "density_g_cm3": 8.771, "optical_permittivity_zz": 4.109, "gap_ev": {"r2scan": 4.446, "hse06": 5.486, "dielectric_dependent_pbe0": 6.171, "dielectric_dependent_pbe0_with_vibrations": 5.975}, "cations": {"Hf": {"anions_around": 6.333, "median_bond_angstrom": 2.11}, "Tb": {"anions_around": 6.857, "median_bond_angstrom": 2.321}}, "largest_force_left_ev_angstrom": 0.016, "structure_from_learned_potential": {"lattice_angstrom": [[10.959, 0.0, 0.0], [0.0, 10.959, 0.0], [0.0, 0.0, 10.959]], "sites_fractional": [["O", 0.6053, 0.4742, 0.2449], ["Tb", 0.8277, 0.1392, 0.4821], ["O", 0.2308, 0.8403, 0.3123], ["O", 0.0728, 0.8616, 0.519], ["Hf", 0.4455, 0.0168, 0.5739], ["Tb", 0.1304, 0.0128, 0.3946], ["O", 0.7168, 0.2849, 0.5865], ["Tb", 0.0363, 0.3788, 0.4705], ["O", 0.2984, 0.6036, 0.3308], ["O", 0.3263, 0.2615, 0.0704], ["Hf", 0.6522, 0.2397, 0.7646], ["O", 0.2143, 0.3346, 0.5677], ["O", 0.1762, 0.106, 0.9622], ["O", 0.3006, 0.2599, 0.792], ["O", 0.4655, 0.0689, 0.118], ["Hf", 0.1961, 0.4967, 0.2021], ["Hf", 0.1282, 0.8309, 0.152], ["Hf", 0.8338, 0.938, 0.2321], ["O", 0.6507, 0.967, 0.1686], ["Hf", 0.6654, 0.838, 0.46], ["O", 0.7034, 0.006, 0.3808], ["O", 0.3112, 0.9045, 0.0494], ["Tb", 0.9175, 0.395, 0.9328], ["Hf", 0.3306, 0.2672, 0.4348], ["O", 0.186, 0.6645, 0.1092], ["O", 0.0173, 0.1799, 0.5364], ["O", 0.2777, 0.1023, 0.5281], ["O", 0.8, 0.1808, 0.8573], ["O", 0.3486, 0.4927, 0.1039], ["Tb", 0.361, 0.6546, 0.9893], ["O", 0.3419, 0.9467, 0.7121], ["O", 0.5713, 0.6911, 0.3843], ["Hf", 0.1122, 0.6004, 0.7765], ["O", 0.868, 0.0442, 0.0882], ["O", 0.9704, 0.7266, 0.7269], ["O", 0.5656, 0.0935, 0.695], ["O", 0.6388, 0.5885, 0.6337], ["O", 0.4865, 0.9268, 0.3937], ["O", 0.3354, 0.1366, 0.2955], ["Tb", 0.1745, 0.6917, 0.4709], ["Hf", 0.8858, 0.7529, 0.9293], ["Hf", 0.4036, 0.7517, 0.3374], ["Hf", 0.5171, 0.9067, 0.0423], ["O", 0.2323, 0.7318, 0.8395], ["O", 0.0955, 0.4002, 0.0729], ["O", 0.8314, 0.7447, 0.5252], ["Tb", 0.6995, 0.1461, 0.0435], ["O", 0.5919, 0.5552, 0.0146], ["Hf", 0.9495, 0.8911, 0.6499], ["Tb", 0.348, 0.4263, 0.6965], ["O", 0.5526, 0.3931, 0.7143], ["O", 0.8014, 0.5153, 0.4751], ["O", 0.4933, 0.8023, 0.8889], ["O", 0.3495, 0.7738, 0.5104], ["O", 0.934, 0.0227, 0.3544], ["O", 0.5579, 0.8565, 0.6115], ["O", 0.9728, 0.5892, 0.9136], ["Tb", 0.22, 0.9271, 0.8655], ["Hf", 0.6205, 0.5463, 0.8299], ["O", 0.5871, 0.2898, 0.9338], ["O", 0.7424, 0.6944, 0.8063], ["O", 0.7527, 0.7762, 0.2977], ["Hf", 0.5384, 0.0797, 0.2949], ["O", 0.2376, 0.5991, 0.6378], ["O", 0.0419, 0.2619, 0.8496], ["O", 0.048, 0.5648, 0.3623], ["O", 0.7922, 0.97, 0.6047], ["Hf", 0.8349, 0.5963, 0.6547], ["Tb", 0.395, 0.7441, 0.6979], ["O", 0.1291, 0.0176, 0.1933], ["O", 0.8763, 0.3003, 0.3629], ["O", 0.4387, 0.5771, 0.8096], ["O", 0.6132, 0.0106, 0.9297], ["O", 0.066, 0.9999, 0.7455], ["Tb", 0.5016, 0.3712, 0.0945], ["O", 0.8125, 0.3249, 0.0822], ["Hf", 0.2017, 0.3062, 0.9438], ["O", 0.201, 0.3547, 0.3292], ["Tb", 0.6638, 0.9131, 0.7737], ["O", 0.4996, 0.1632, 0.4593], ["O", 0.8215, 0.5553, 0.2179], ["O", 0.4463, 0.4032, 0.4956], ["O", 0.0404, 0.8596, 0.9845], ["O", 0.8568, 0.911, 0.8329], ["Hf", 0.767, 0.3758, 0.2443], ["Hf", 0.6209, 0.4341, 0.5387], ["Tb", 0.1557, 0.1743, 0.6811], ["Hf", 0.8852, 0.6515, 0.3571], ["O", 0.6304, 0.2341, 0.2254], ["Hf", 0.2815, 0.0903, 0.1213], ["O", 0.7793, 0.4533, 0.7898], ["O", 0.9742, 0.7942, 0.2455], ["O", 0.7593, 0.7514, 0.0577], ["O", 0.488, 0.7477, 0.1529], ["Hf", 0.6504, 0.6477, 0.1784], ["O", 0.9992, 0.5063, 0.6434], ["Tb", 0.9656, 0.0693, 0.9179], ["O", 0.2108, 0.4734, 0.8567]]}, "structure_after_r2scan": {"lattice_angstrom": [[11.096, -0.334, -0.089], [-0.334, 10.929, -0.28], [-0.089, -0.28, 10.917]], "sites_fractional": [["O", 0.6059, 0.4892, 0.2552], ["Tb", 0.827, 0.1365, 0.4768], ["O", 0.216, 0.8315, 0.3119], ["O", 0.0357, 0.8257, 0.4887], ["Hf", 0.4372, 0.0074, 0.5633], ["Tb", 0.102, 0.9998, 0.3906], ["O", 0.7199, 0.2592, 0.602], ["Tb", 0.0425, 0.3779, 0.4639], ["O", 0.2993, 0.6118, 0.3308], ["O", 0.3339, 0.265, 0.0526], ["Hf", 0.6578, 0.2297, 0.7724], ["O", 0.2065, 0.3284, 0.5684], ["O", 0.1744, 0.1033, 0.963], ["O", 0.298, 0.2567, 0.7875], ["O", 0.4785, 0.0864, 0.1154], ["Hf", 0.2018, 0.4986, 0.1986], ["Hf", 0.1444, 0.833, 0.1395], ["Hf", 0.8342, 0.9265, 0.1888], ["O", 0.6598, 0.9855, 0.1805], ["Hf", 0.6809, 0.8447, 0.4715], ["O", 0.6567, 0.016, 0.4236], ["O", 0.3135, 0.9136, 0.0499], ["Tb", 0.9187, 0.3839, 0.938], ["Hf", 0.324, 0.2726, 0.4345], ["O", 0.1962, 0.6647, 0.1051], ["O", 0.022, 0.1585, 0.5186], ["O", 0.2733, 0.0946, 0.5113], ["O", 0.8067, 0.1887, 0.8732], ["O", 0.352, 0.4935, 0.1061], ["Tb", 0.3715, 0.6512, 0.9877], ["O", 0.3406, 0.9471, 0.7062], ["O", 0.5641, 0.7188, 0.3693], ["Hf", 0.1098, 0.5916, 0.7752], ["O", 0.8775, 0.063, 0.082], ["O", 0.9702, 0.7119, 0.7288], ["O", 0.5664, 0.078, 0.6994], ["O", 0.6335, 0.5487, 0.6439], ["O", 0.4371, 0.9574, 0.3642], ["O", 0.3678, 0.1864, 0.277], ["Tb", 0.1831, 0.6878, 0.4712], ["Hf", 0.8881, 0.7419, 0.922], ["Hf", 0.3985, 0.7736, 0.3274], ["Hf", 0.5208, 0.921, 0.0465], ["O", 0.2369, 0.7284, 0.8408], ["O", 0.0991, 0.3941, 0.0677], ["O", 0.821, 0.7219, 0.5308], ["Tb", 0.7146, 0.1671, 0.0627], ["O", 0.5873, 0.5655, 0.0252], ["Hf", 0.9407, 0.8663, 0.6468], ["Tb", 0.3463, 0.4252, 0.6973], ["O", 0.5399, 0.3585, 0.7183], ["O", 0.7668, 0.4698, 0.4769], ["O", 0.493, 0.8172, 0.8858], ["O", 0.3527, 0.7992, 0.5096], ["O", 0.9062, 0.0066, 0.3413], ["O", 0.5579, 0.848, 0.6064], ["O", 0.9776, 0.5839, 0.9158], ["Tb", 0.2208, 0.9259, 0.8587], ["Hf", 0.62, 0.5134, 0.842], ["O", 0.6046, 0.3196, 0.9395], ["O", 0.7436, 0.6674, 0.8153], ["O", 0.7627, 0.795, 0.3079], ["Hf", 0.5386, 0.1022, 0.3063], ["O", 0.2395, 0.5979, 0.6365], ["O", 0.0442, 0.2498, 0.8401], ["O", 0.0387, 0.5683, 0.3636], ["O", 0.7977, 0.9556, 0.5992], ["Hf", 0.8211, 0.5655, 0.6494], ["Tb", 0.3986, 0.741, 0.6981], ["O", 0.1491, 0.025, 0.2012], ["O", 0.8842, 0.2941, 0.3612], ["O", 0.45, 0.5748, 0.8109], ["O", 0.6271, 0.0217, 0.9394], ["O", 0.0689, 0.9809, 0.7308], ["Tb", 0.5051, 0.3757, 0.1063], ["O", 0.818, 0.3525, 0.105], ["Hf", 0.2016, 0.3037, 0.9371], ["O", 0.2002, 0.3637, 0.3284], ["Tb", 0.6586, 0.9125, 0.7785], ["O", 0.4956, 0.1881, 0.4768], ["O", 0.8185, 0.5821, 0.2384], ["O", 0.4312, 0.4149, 0.5001], ["O", 0.042, 0.8602, 0.9782], ["O", 0.8551, 0.8978, 0.8246], ["Hf", 0.7738, 0.4015, 0.2764], ["Hf", 0.6056, 0.3878, 0.5439], ["Tb", 0.1555, 0.1627, 0.6701], ["Hf", 0.9139, 0.698, 0.3552], ["O", 0.6424, 0.2537, 0.2508], ["Hf", 0.2928, 0.102, 0.118], ["O", 0.7792, 0.4332, 0.7908], ["O", 0.9835, 0.8052, 0.2246], ["O", 0.7771, 0.7725, 0.0649], ["O", 0.4885, 0.7624, 0.1479], ["Hf", 0.6486, 0.6561, 0.1971], ["O", 0.9928, 0.493, 0.6384], ["Tb", 0.9676, 0.0651, 0.9094], ["O", 0.2094, 0.4718, 0.8531]]}, "run_times": ["r²SCAN and HSE06 on the channel in our DFT code, 2 runs (3 to 12 atoms): 24 to 45 s each on 16 vCPUs (AMD EPYC, Intel Xeon).", "melt, quench and vibrations of the glass with PET-MAD, 6 runs (98 atoms): 1,477 to 5,778 s each on 4 vCPUs (AMD EPYC).", "r²SCAN relaxation of the glass in our DFT code, 6 runs (98 atoms): 142 to 826 s each on 16 vCPUs (AMD EPYC, Intel Xeon).", "levels of the glass in our DFT code, once with HSE06 and twice with dielectric-dependent PBE0, 6 runs (98 atoms): 425 to 675 s each on 16 vCPUs (AMD EPYC).", "melt and quench of the film with PET-MAD, 16 runs (124 atoms): 1,790 to 3,581 s each on 4 vCPUs (AMD EPYC).", "relaxation of the sheet on the film with PET-MAD and D3, 16 runs (160 atoms): 363 to 1,003 s each on 4 vCPUs (AMD EPYC).", "r²SCAN+rVV10 relaxation of the stack in our DFT code, 16 runs (160 atoms): 100 to 178 s each on 16 vCPUs (AMD EPYC, Intel Xeon)."]}